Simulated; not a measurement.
{"formula": "Ba3MoN4", "space_group": "Pbca", "property": "elastic stiffness", "method": {"name": "r²SCAN, from the stresses under strains of about 1% with the atoms relaxed, at 0 K", "program": "dft", "known_error": "In our tests of r²SCAN on semiconductors and insulators without moments, the bulk modulus was typically 6% from the measured one (167 crystals), and the shear modulus 4%, mostly too high (57)."}, "notes": ["The constants are the independent ones, in Voigt's notation, with x along a and y in the plane of a and b.", "The first three moduli are a polycrystal's, as Hill's means of Reuss's and Voigt's bounds, and they give the sound speeds and the Debye temperature. The hydrostatic bulk modulus is a single crystal's, in the limit of zero pressure. The minimum conductivity is Cahill's estimate of what vibrations alone would carry in the same solid fully disordered, at high temperature, and isn't the crystal's.", "An elastically stable crystal can still have unstable vibrations.", "The remaining notes are on the crystal's structure and ground state.", "The gap in r²SCAN is typically 20 to 30% too narrow, by our tests."], "values": {"bulk_modulus_GPa": 49.6, "shear_modulus_GPa": 21.5, "young_modulus_GPa": 56.4, "poisson_ratio": 0.31, "elastically_stable": true, "elastic_constants_GPa": {"C11": 90.1, "C12": 22.4, "C13": 40.5, "C22": 68.2, "C23": 36.3, "C33": 105, "C44": 14.5, "C55": 28.4, "C66": 15.6}, "density_g_per_cm3": 5.44, "hydrostatic_bulk_modulus_GPa": 48.0, "bulk_modulus_bounds_GPa": [48.0, 51.3], "shear_modulus_bounds_GPa": [20.4, 22.6], "universal_anisotropy_index": 0.62, "bulk_over_shear_modulus": 2.31, "young_moduli_along_x_y_z_GPa": [73.2, 54.7, 75.8], "linear_compressibilities_along_x_y_z_per_TPa": [7.04, 10.7, 3.11], "longitudinal_sound_speed_km_per_s": 3.79, "transverse_sound_speed_km_per_s": 1.99, "mean_sound_speed_km_per_s": 2.22, "debye_temperature_K": 238, "minimum_lattice_thermal_conductivity_W_per_m_K": 0.56}, "structure": {"cell": {"a": 10.399, "b": 12.175, "c": 10.877}, "sites": [["Ba", "8c", 0.0313, 0.1054, 0.1256], ["Ba", "8c", 0.1252, 0.643, 0.0287], ["Ba", "8c", 0.1997, 0.1192, 0.7213], ["Mo", "8c", 0.198, 0.114, 0.4041], ["N", "8c", 0.0728, 0.0162, 0.3477], ["N", "8c", 0.1209, 0.2186, 0.5036], ["N", "8c", 0.1895, 0.5366, 0.5059], ["N", "8c", 0.2113, 0.6774, 0.273]], "relaxed_in": "r²SCAN", "starting_structure": "a calculated one from the Materials Project"}, "ground_state": {"method": "r²SCAN", "program": "dft", "energy_above_hull_meV_per_atom": 0, "magnetic_order": "none"}, "run_times": {"this_property": ["r²SCAN relaxation in a fixed cell for the elastic constants, 4 runs (64 atoms, 3×3×3 k-mesh): from 88 s (5 steps) to 1.7 min (6 steps) on 16 vCPUs (Intel Xeon), summing to 6.2 min.", "r²SCAN relaxation in a fixed cell for the elastic constants, 3 runs (64 atoms, 3×3×3 k-mesh): from 4 s (3 steps) to 6 s (6 steps) on one H100 GPU, summing to 16 s.", "Together these used 1.7 vCPU-hours and 16 s of an H100."]}}